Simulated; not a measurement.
{"formula": "BaPd2In3", "space_group": "Cmcm", "property": "phonon-limited electrical resistivity", "method": {"name": "Harmonic phonons and their coupling to the electrons by linear response in r²SCAN, without spin–orbit coupling, and then the Boltzmann equation, whose result our own script scales to the converged plasma energy", "program": "dft", "known_error": "In our tests it gave 0.35 to 1.6 times the measured resistivities of 37 compounds, and typically 0.85 times."}, "notes": ["The mesh of phonons stands for a supercell 11 Å wide. The electrons' smearing of 0.4 eV, with which the phonons were calculated, can hide a weak charge-density wave. For the sums over the Fermi surface, the phonons and their coupling were interpolated onto a much denser mesh.", "The resistivity that is given without an axis is the inverse of the conductivity's mean over directions, the mean free path is a mean too, and the plasma energy a root mean square.", "In our tests on 20 superconductors, λ in r²SCAN was typically 1.5 times the value inferred from experiment."], "caution": "Some of these results are doubtful; see the notes after them.", "values": {"resistivity_300K_microohm_cm": 42, "resistivity_by_axis_300K_microohm_cm": {"a": 39, "b": 40, "c": 48}, "resistivity_rise_300K_percent_per_K": 0.34, "resistivity_77K_microohm_cm": 9.0, "resistivity_of_8nm_wire_along_best_of_three_axes_300K_microohm_cm": 63, "current_weighted_mean_free_path_300K_nm": 5.4, "drude_lifetime_300K_fs": 9.0, "electronic_thermal_conductivity_by_wiedemann_franz_300K_W_per_m_K": 17, "plasma_energy_eV": 3.6, "plasma_energy_by_axis_eV": {"a": 3.8, "b": 3.6, "c": 3.4}, "root_mean_square_fermi_speed_1e6_m_per_s": 0.47, "states_of_both_spins_at_fermi_level_per_eV_per_atom": 0.54, "electron_phonon_coupling_lambda": 0.51, "transport_electron_phonon_coupling": 0.5, "phonon_energy_below_which_half_of_the_transport_coupling_lies_meV": 9.2, "phonon_energy_below_which_half_of_the_resistivity_at_77K_lies_meV": 8.4}, "structure": {"cell": {"a": 11.312, "b": 8.794, "c": 5.83}, "sites": [["Ba", "4c", 0, 0.1514, 0.25], ["Pd", "8e", 0.2945, 0, 0], ["In", "4c", 0, 0.5557, 0.25], ["In", "8g", 0.1918, 0.7786, 0.25]], "relaxed_in": "r²SCAN", "starting_structure": "a calculated one from the Alexandria database"}, "ground_state": {"method": "r²SCAN", "program": "dft", "energy_above_hull_meV_per_atom": 9, "magnetic_order": "none"}, "notes_on_the_results": {"notes": ["The density of states is averaged over much less than 0.1 eV, and a mean over that range differs from it.", "In μΩ cm, the resistivity is 1207 times the transport coupling, λ_tr, over the square of the plasma energy in eV, times 0.99 for how fully 300 K excites the phonons, and times 0.91 for the rest: the current favours the states that scatter least, and the bands change within kT of the Fermi level. The rise with temperature and the value at 77 K are by Ziman's formula, which at 77 K lay 10 to 80% above the full Boltzmann equation in our tests.", "The wire is a square one along a, the best of three directions at right angles, whose walls scatter every electron diffusely. Wires in other directions may differ: in our two tests on cubic metals, they gave up to 7% more in NiAl, and about twice as much in ReO₃.", "The mean free path isn't scaled to the converged plasma energy, and its convergence with the mesh for the Fermi surface wasn't checked. With an eighth of the points on the mesh for the Fermi surface, the resistivity comes out within 1%, and the wire's differs by 1%. The density of states on the mesh for the Fermi surface is 4% above the converged one, so λ is probably about as much too high. The figure that is given for the states at the Fermi level is the converged one, and not the mesh's. The phonons' own mesh wasn't refined. At q = (0.5, 0.5, 0), q = (0.5, 0.5, 0.5), q = (1, 0, 0) and q = (1, 0, 0.5) in the reciprocal axes of the cell that is given, where a distortion would double the primitive cell, the phonons are merely interpolated, so an instability there could be missed."]}, "run_times": {"this_property": ["r²SCAN single point, 2 runs (12 atoms): 12 s (36 k-points) and 26 s (288 k-points) on 4 vCPUs.", "r²SCAN relaxation (12 atoms, 160 k-points, 2 steps): 25 s on 4 vCPUs (Intel Xeon 6975P-C).", "r²SCAN DFPT electron–phonon coupling with its ground state, Boltzmann resistivity and Eliashberg equations (12 atoms, 162 k-points, 6-point q-mesh, 3,072-point fine k- and q-mesh): 51 min on 60 vCPUs (Intel Xeon).", "Together these used 51 vCPU-hours."]}}